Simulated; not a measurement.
{"formula": "SbSBr", "space_group": "Pnma", "property": "an insulator's quasiparticle gap, as photoemission measures it", "method": {"name": "G₀W₀, starting from the crystal as relaxed in r²SCAN+rVV10", "program": "dft", "settings": {"start": "HSE06"}, "as_run": ["G₀W₀ from HSE06, by the DFT code, on the structure that r²SCAN+rVV10 relaxed in the DFT code, with the screening's full dependence on frequency and without spin–orbit coupling or phonons."], "by_quantity": ["band gap, least direct gap: G₀W₀ from HSE06"], "in_general": "One step of many-body perturbation theory corrects a starting functional's band edges for screened exchange and correlation. Excitons, phonons and spin–orbit coupling, which usually lower absorption edges, are left out. Started from r²SCAN it averaged 0.1 eV above 24 simple solids' measured gaps, and started from HSE06 0.3, scattering by 0.2. From r²SCAN, shallow filled d levels left gaps too narrow, by 1.4 eV in CuCl and 0.5 in ZnO, probably partly because our basis is incomplete. The DFT code calculates the quasiparticle levels. Our own scripts extrapolate them in plane waves and k-points, interpolate the corrections onto the crystal's denser bands, and for heavy atoms may estimate spin–orbit coupling from its effect in r²SCAN."}, "notes": ["G₀W₀ from HSE06, by the DFT code, on the structure that r²SCAN+rVV10 relaxed in the DFT code, with the screening's full dependence on frequency and without spin–orbit coupling or phonons."], "caution": "Some of these results are doubtful; see the notes after them.", "structure": {"cell": {"a": 8.332, "b": 3.948, "c": 9.774}, "sites": [["Sb", "4c", 0.1199, 0.25, 0.1331], ["S", "4c", 0.339, 0.25, 0.4531], ["Br", "4c", 0.0129, 0.25, 0.6762]], "relaxed_in": "r²SCAN+rVV10", "starting_structure": "a measured one from the Crystallography Open Database"}, "values": {"band_gap_by_G₀W₀_from_HSE06_in_eV": 2.8, "least_direct_gap_by_G₀W₀_from_HSE06_in_eV": 2.99, "excess_of_the_least_direct_gap_over_the_band_gap_by_G₀W₀_from_HSE06_in_eV": 0.19}, "notes_on_the_results": {"notes": ["Band gap by G₀W₀: 2.80 eV, indirect, from a point near k = (0, 0.22, 0) to a point near k = (0.25, 0, 0.33). The least direct gap is 2.99 eV, at a point near k = (0.17, 0, 0.33). Here k is in the reciprocal axes of the conventional cell.", "In HSE06, G₀W₀'s two edge states lie 2.39 eV apart. With bare exact exchange in place of HSE06's exchange and correlation they would lie 7.4 eV apart, so screening takes back 4.6 eV. The quasiparticles' weights Z are 0.78 at the top and 0.80 at the bottom.", "Convergence: 20 k-points, with the screening and the empty bands cut off at 100 eV, give an unconverged 2.70 eV. Extrapolating the mesh, from 8 and 20 points, changes that by −0.02 eV. Extrapolating the basis, by runs with harder PAW files and cutoffs of up to 260 eV on a coarser mesh, from r²SCAN, and by a remainder that is fitted to higher cutoffs in small cells, changes it by +0.12 eV. An edge lies between the mesh's points, where the correction is interpolated. The numerical error is about ±0.06 eV, mostly from the basis.", "Spin–orbit coupling narrows r²SCAN's gap by 0.09 eV."], "on_the_method": {"caveats": ["An edge lies between the mesh's points, where the correction is interpolated. The numerical error is about ±0.06 eV, mostly from the basis."], "uncertainty_of_the_calculation": {"band gap": "0.06 eV"}}}, "run_times": {"this_calculation": ["G₀W₀@HSE06 quasiparticle energies with their ground state (12 atoms, 8 k-points, 786 bands, 100 eV screening cutoff): 1.9 min on 4 vCPUs (Intel Xeon).", "G₀W₀@HSE06 quasiparticle energies with their ground state (12 atoms, 20 k-points, 786 bands, 100 eV screening cutoff): 53 s on 16 vCPUs (Intel Xeon).", "G₀W₀@r²SCAN quasiparticle energies with their ground state, 3 runs (12 atoms, 2 k-points): from 27 s (786 bands, 100 eV screening cutoff) to 95 s (1,635 bands, 165 eV screening cutoff) on 4 vCPUs (Intel Xeon), summing to 2.9 min.", "G₀W₀@r²SCAN quasiparticle energies with their ground state (12 atoms, 2 k-points, 3,148 bands, 260 eV screening cutoff): 49 s on 16 vCPUs (Intel Xeon).", "r²SCAN+rVV10 single point with band energies (12 atoms, 36 k-points, bands at 8 k-points): 17 s on 4 vCPUs (Intel Xeon).", "r²SCAN single point, 2 runs (12 atoms): 10 s (36 k-points) and 26 s (126 k-points) on 4 vCPUs (Intel Xeon).", "r²SCAN single point with band energies (12 atoms, 36 k-points, bands at 69 k-points): 9 s on 16 vCPUs (Intel Xeon).", "r²SCAN single point with band energies, 3 runs (12 atoms, 36 k-points): from 14 s (bands at 7 k-points) to 26 s (bands at 33 k-points) on 4 vCPUs (Intel Xeon), summing to 55 s.", "r²SCAN+SOC single point with band energies (12 atoms, 36 k-points, with a search for the band edges over many further k-points): 11 s on 16 vCPUs (Intel Xeon).", "Together these used 59 vCPU-minutes."]}}